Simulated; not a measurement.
{"formula": "KPb2UBr8", "space_group": "P2/m", "property": "refractive index and optical absorption", "method": {"name": "r²SCAN+U by independent particles, moved to HSE06's gap, without excitons, local fields, phonons or spin–orbit coupling", "program": "dft", "known_error": "In our test on PbTe, whose gap spin–orbit coupling nearly closes, this method falsely made it a solar cell of 28% efficiency."}, "notes": ["In a magnet one shift for all transitions is crude, and those within an ion's own shell, which colour many such crystals, are missing. With Pb and uranium, spin–orbit coupling could lower the edge by anything from almost nothing to about 1.2 eV, and no value from this spectrum is corrected for that. If p, d or f levels of Pb and uranium form a band edge, spin–orbit coupling mixes them, which can brighten a weak or forbidden transition, though not one that parity forbids, and can shrink the spread between polarisations. r²SCAN+U misplaces the f levels of uranium, so the transitions from or to them are unreliable.", "Spin–orbit coupling, which is left out, splits a partly filled f shell, and may change the gap and this spectrum markedly.", "The onsets share the error of HSE06's gap. We have no test on such magnets, and in our tests on four magnetic dioxides of actinides HSE06 missed the measured gap by 0.3 eV on average.", "Coordinates of k are in the reciprocal axes of the conventional cell.", "The remaining notes are on the crystal's structure and ground state.", "The ground state's moments on uranium are the spins alone, without the orbital moments that spin–orbit coupling brings. The real moments on uranium, and their order, may be quite different, or they may vanish.", "Without spin–orbit coupling, the gap in r²SCAN+U of a compound of Pb, Bi or Po can be far wider than the real one, as it is in PbTe and Bi₂Te₃.", "With spin–orbit coupling a gap in r²SCAN+U is usually too narrow, so it needn't be nearer the real one than the gap without.", "r²SCAN+U can choose the wrong magnetic order, or give one to a crystal that really has none."], "caution": "Some of these results are doubtful; see the notes after them.", "structure": {"cell": {"a": 6.886, "b": 9.222, "c": 7.232, "beta": 90.61}, "sites": [["K", "1a", 0, 0, 0], ["Pb", "2l", 0.5, 0.2448, 0.5], ["U", "1b", 0, 0.5, 0], ["Br", "2m", 0.2646, 0, 0.6353], ["Br", "2n", 0.242, 0.5, 0.665], ["Br", "4o", 0.2486, 0.272, 0.1528]], "relaxed_in": "r²SCAN+U (U = 1 eV on uranium)", "starting_structure": "a calculated one from the Alexandria database"}, "values": {"refractive_index_at_long_wavelengths": 1.95, "electronic_permittivity": 3.82, "refractive_index_at_589_nm": 2.06, "refractive_index_at_589_nm_by_polarisation": {"at 43° from c": 2.01, "along b": 2.07, "at 44° from a": 2.09}, "birefringence_at_long_wavelengths": 0.053, "birefringence_at_589_nm": 0.071, "abbe_number": null, "onset_of_direct_absorption_at_1_per_μm_eV": 2.45, "onset_above_band_gap_eV": 0.25, "onset_of_direct_absorption_at_10_per_μm_eV": 4.63, "direct_absorption_at_589_nm_per_μm": 0, "efficiency_of_an_ideal_solar_cell_0.5_μm_thick_by_direct_absorption_percent": 13.1}, "ground_state": {"method": "r²SCAN+U", "program": "dft", "energy_above_hull_meV_per_atom": 40, "magnetic_order": "ferromagnetic", "kind_of_order_is_decided_in_this_method": false}, "notes_on_the_results": {"notes": ["Spin–orbit coupling takes much of r²SCAN+U's gap, so this spectrum, which lacks it, may be far from the real one.", "Every transition is moved up by 0.51 eV, which makes the least direct gap 2.21 eV, as in HSE06. That is also its band gap, to within 0.02 eV.", "The transition across r²SCAN+U's least direct gap, at the zone-boundary point k = (0.5, 0, 0), is forbidden or nearly so: its Kane energy 2|p|²/m is under 0.01 eV. The first transition at that point whose mean Kane energy is 1 eV or more lies 2.38 eV higher.", "Some polarisation reaches 1 per μm at 2.33 eV, and at 2.52 eV all of them do, a spread of 0.19 eV. The first polarisation lies along b and the last along b, 0° apart. In between, the strongest absorption falls back to 1.2 per μm, at 2.43 eV.", "Up to 9 eV, the mean ε₂, smoothed by 0.1 eV, has peaks of 0.47 at 3.1 eV and 6.7 at 5.7 eV.", "The mean index rises by 0.1035 from 656 to 486 nm, for an Abbe number of 10.2, which doesn't count, since the crystal absorbs at or near those wavelengths.", "Sunlight (AM1.5G) offers 10.7 mA/cm² above the band gap of 2.20 eV, of which a film 500 nm thick on a mirror, with no reflection at its front, absorbs 7.6. With only the radiative loss of a perfect absorber with that gap, a film's efficiency would be 13.1%.", "The remaining notes are on the crystal's structure and ground state.", "The magnetic order is undecided, since the lowest states are too close to rank with confidence."]}, "run_times": {"this_property": ["HSE06 single point with band energies, 2 runs (12 atoms, 20 k-points, bands at 7 k-points, spin-polarised): 7.9 to 12 min each on 16 vCPUs (Intel Xeon).", "PBEsol+U single point, 2 runs (12 atoms, 8 k-points, spin-polarised): 19 to 42 s each on 4 vCPUs (Intel Xeon).", "PBEsol+U search for the lowest filling of the orbitals (12 atoms, 8 k-points, spin-polarised, light settings): 52 s on 4 vCPUs (Intel Xeon).", "r²SCAN+U single point with independent-particle optics, 2 runs (12 atoms, 96 k-points, spin-polarised): 2.4 min (1 k-point for the optics, 38 empty bands) and 17 min (90 empty bands, k·p interpolation between the k-points) on 16 vCPUs (Intel Xeon).", "Together these used 11 vCPU-hours."]}}